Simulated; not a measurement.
{"formula": "Cr5B3", "space_group": "I4/mcm", "property": "phonon spectrum", "method": {"name": "harmonic phonons by finite displacements in r²SCAN", "program": "The DFT code for the forces and phonopy 4.13 for the interpolation, with our own scripts for the force constants and sums", "known_error": "In our tests on crystals that r²SCAN makes metals without moments, the entropy at 298 K was typically 2% from the measured one and at worst 13% too low (13 crystals), the highest optical frequency at Γ, without any longitudinal shift, typically 4% and at worst 14% (14), and the zone's boundary wasn't tested."}, "notes": ["The force constants are from frozen waves at 4 distinct wavevectors, on a superlattice that is at least 10 Å across.", "The electrons are smeared by 0.15 eV, which weakens any anomaly that comes from the Fermi surface.", "The sums over the modes are given whether or not the crystal survives to each temperature, and leave out anharmonicity, thermal expansion and the electrons' part.", "The k-points can move a metal's low modes far: in our tests a denser mesh raised one by half in one metal, and made a large imaginary one real in another.", "An instability that the Fermi surface causes between the calculated wavevectors could be missed, as could a weak one to a uniform strain.", "The Debye temperature is that of a Debye spectrum with the same mean frequency, and can lie far from the usual one, which rests on the sound waves.", "The dispersion's lines are in the reciprocal axes of the conventional cell, and run from Γ up to the wave that doubles the primitive cell. A point with * is interpolated, which is least sure for the lowest branches, and can make a real mode imaginary.", "Wavevectors q are in the reciprocal axes of the conventional cell.", "The remaining notes are on the crystal's structure and ground state.", "r²SCAN puts the magnetic metals Cr, Fe and Co too low in energy beside many of their compounds, so one that has been made can seem unstable, most of all where that element is among its competing phases."], "values": {"has_imaginary_modes": false, "highest_frequency_cm-1": 766, "optical_frequencies_at_gamma_cm-1": [189, 210, 222, 227, 243, 245, 250, 250, 258, 258, 259, 262, 262, 267, 273, 276, 276, 288, 302, 302, 327, 328, 328, 329, 336, 336, 366, 462, 477, 551, 551, 552, 552, 605, 605, 614, 614, 636, 637, 671, 684, 716, 716, 743, 759], "frequencies_at_zone_boundary_cm-1": {"q = (0, 0, 1)": [159, 159, 192, 192, 205, 213, 226, 232, 236, 236, 236, 246, 261, 265, 265, 278, 283, 285, 292, 293, 293, 299, 309, 309, 316, 321, 322, 322, 344, 344, 470, 476, 554, 554, 555, 555, 603, 603, 607, 614, 614, 630, 672, 681, 701, 701, 752, 765], "q = (1/2, 0, 1/2)": [160, 160, 176, 176, 219, 219, 223, 223, 241, 241, 248, 248, 250, 250, 263, 263, 281, 281, 286, 286, 297, 297, 307, 307, 317, 317, 330, 330, 336, 336, 469, 469, 552, 552, 553, 553, 592, 592, 613, 613, 630, 630, 686, 686, 692, 692, 760, 760], "q = (1/2, 1/2, 0)": [181, 181, 209, 210, 211, 212, 228, 231, 240, 244, 249, 250, 251, 258, 261, 266, 278, 281, 282, 285, 295, 300, 304, 308, 311, 313, 315, 315, 352, 360, 467, 472, 542, 551, 558, 562, 583, 588, 613, 617, 622, 630, 675, 685, 694, 698, 753, 761]}, "dispersion_cm-1": {"(ζ, 0, 0)": {"ζ = 0": [0, 0, 0, 189, 210, 222, 227, 243, 245, 250, 250, 258, 258, 259, 262, 262, 267, 273, 276, 276, 288, 302, 302, 327, 328, 328, 329, 336, 336, 366, 462, 477, 551, 551, 552, 552, 605, 605, 614, 614, 636, 637, 671, 684, 716, 716, 743, 759], "ζ = 1/2*": [154, 160, 171, 204, 208, 211, 222, 224, 234, 244, 244, 246, 248, 255, 264, 265, 280, 282, 284, 294, 294, 298, 306, 310, 310, 320, 330, 331, 331, 342, 466, 472, 551, 551, 554, 554, 591, 595, 609, 616, 627, 633, 684, 687, 692, 692, 759, 761], "ζ = 1": [159, 159, 192, 192, 205, 213, 226, 232, 236, 236, 236, 246, 261, 265, 265, 278, 283, 285, 292, 293, 293, 299, 309, 309, 316, 321, 322, 322, 344, 344, 470, 476, 554, 554, 555, 555, 603, 603, 607, 614, 614, 630, 672, 681, 701, 701, 752, 765]}, "(ζ, ζ, 0)": {"ζ = 0": [0, 0, 0, 189, 210, 222, 227, 243, 245, 250, 250, 258, 258, 259, 262, 262, 267, 273, 276, 276, 288, 302, 302, 327, 328, 328, 329, 336, 336, 366, 462, 477, 551, 551, 552, 552, 605, 605, 614, 614, 636, 637, 671, 684, 716, 716, 743, 759], "ζ = 1/4*": [118, 119, 184, 189, 198, 216, 220, 235, 238, 239, 257, 258, 258, 260, 263, 263, 266, 269, 278, 293, 296, 296, 302, 312, 313, 321, 328, 331, 342, 354, 464, 474, 546, 551, 555, 556, 595, 596, 614, 614, 629, 636, 679, 688, 692, 708, 754, 759], "ζ = 1/2": [181, 181, 209, 210, 211, 212, 228, 231, 240, 244, 249, 250, 251, 258, 261, 266, 278, 281, 282, 285, 295, 300, 304, 308, 311, 313, 315, 315, 352, 360, 467, 472, 542, 551, 558, 562, 583, 588, 613, 617, 622, 630, 675, 685, 694, 698, 753, 761]}, "(0, 0, ζ)": {"ζ = 0": [0, 0, 0, 189, 210, 222, 227, 243, 245, 250, 250, 258, 258, 259, 262, 262, 267, 273, 276, 276, 288, 302, 302, 327, 328, 328, 329, 336, 336, 366, 462, 477, 551, 551, 552, 552, 605, 605, 614, 614, 636, 637, 671, 684, 716, 716, 743, 759], "ζ = 1/2*": [91, 91, 143, 208, 220, 224, 230, 231, 231, 240, 245, 245, 254, 259, 267, 267, 267, 275, 285, 285, 293, 304, 304, 322, 326, 327, 327, 339, 339, 347, 466, 477, 552, 552, 553, 553, 604, 604, 614, 614, 622, 633, 671, 682, 709, 709, 748, 762], "ζ = 1": [159, 159, 192, 192, 205, 213, 226, 232, 236, 236, 236, 246, 261, 265, 265, 278, 283, 285, 292, 293, 293, 299, 309, 309, 316, 321, 322, 322, 344, 344, 470, 476, 554, 554, 555, 555, 603, 603, 607, 614, 614, 630, 672, 681, 701, 701, 752, 765]}}, "density_of_states": {"bin_width_cm-1": 40, "percent_of_modes": [0, 0, 1, 2, 5, 12, 18, 16, 9, 0, 0, 4, 0, 8, 4, 9, 1, 7, 3, 1]}, "mean_frequency_cm-1": 395, "mean_frequency_by_element_cm-1": {"Cr": 276, "B": 594}, "debye_temperature_of_the_mean_frequency_K": 758, "widest_gap_cm-1": 96, "branch_groups": [{"branches": 30, "range_cm-1": [0, 366], "kinetic_energy_percent": {"Cr": 96}}, {"branches": 2, "range_cm-1": [462, 477], "kinetic_energy_percent": {"B": 92}}, {"branches": 4, "range_cm-1": [542, 562], "kinetic_energy_percent": {"B": 93}}, {"branches": 6, "range_cm-1": [583, 637], "kinetic_energy_percent": {"B": 93}}, {"branches": 4, "range_cm-1": [671, 716], "kinetic_energy_percent": {"B": 93}}, {"branches": 2, "range_cm-1": [743, 766], "kinetic_energy_percent": {"B": 97}}], "zero_point_energy_meV_per_atom": 73.5, "vibrational_free_energy_meV_per_atom": {"50 K": 73, "100 K": 73, "200 K": 67, "298 K": 55, "600 K": -18, "1000 K": -170}, "vibrational_entropy_J_per_K_mol_atoms": {"50 K": 0.2, "100 K": 2.2, "200 K": 8.9, "298 K": 15.4, "600 K": 30.1, "1000 K": 42.1}, "isochoric_heat_capacity_J_per_K_mol_atoms": {"50 K": 0.9, "100 K": 5.7, "200 K": 14.0, "298 K": 18.3, "600 K": 22.9, "1000 K": 24.2}, "isochoric_specific_heat_at_298_K_J_per_g_K": 0.501, "mean_on_site_force_constant_N_per_m": {"Cr": 256, "B": 234}, "rms_displacement_along_one_axis_at_298_K_Å": {"Cr": 0.051, "B": 0.062}, "rms_displacement_along_one_axis_at_0_K_Å": {"Cr": 0.036, "B": 0.053}, "rms_displacement_by_axis_at_298_K_Å": {"Cr": {"c": 0.052, "perpendicular to c": 0.051}, "B": {"c": 0.065, "perpendicular to c": 0.06}}}, "measured": ["Measured: standard entropy 137.7 J/(mol K) (tetragonal, 298 K)."], "structure": {"cell": {"a": 5.41, "c": 9.862}, "sites": [["Cr", "4c", 0, 0, 0], ["Cr", "16l", 0.1714, 0.6714, 0.1459], ["B", "4a", 0, 0, 0.25], ["B", "8h", 0.3819, 0.8819, 0]], "relaxed_in": "r²SCAN", "starting_structure": "a calculated one from the Materials Project"}, "ground_state": {"method": "r²SCAN", "program": "dft", "energy_above_hull_meV_per_atom": 39, "magnetic_order": "none"}, "notes_on_the_results": {"notes": ["The zone's boundary is listed only where a wave doubles the cell. The softest mode there has 91% of its kinetic energy on Cr, and moves the atoms mostly perpendicular to c."]}, "run_times": {"this_property": ["r²SCAN single point (16 atoms, 600 k-points): 28 s on 4 vCPUs (AMD EPYC).", "r²SCAN single point, 35 runs: from 34 s (16 atoms, 600 k-points) to 1.7 min (32 atoms, 300 k-points) on 16 vCPUs (AMD EPYC), summing to 45 min.", "phonopy, phonon spectrum and thermal properties from given force constants (16 atoms): 3 s on 4 vCPUs (AMD EPYC).", "phonopy, phonon density of states from given force constants (16 atoms): 2 s on 4 vCPUs (AMD EPYC).", "phonopy, phonon dispersion from given force constants (16 atoms): 2 s on 4 vCPUs (AMD EPYC).", "Together these used 12 vCPU-hours."]}}